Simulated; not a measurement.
{"formula": "LaSc2Co", "space_group": "C2/m", "property": "relaxed structure and formation energy", "method": {"name": "r²SCAN", "program": "dft", "known_error": "On magnetic metals in our tests, it missed measured formation enthalpies by 0.08 eV per atom and volumes by 2% on average. Its competing phases and elements may have used any of our builds. Put on one zero, their energies agreed within 0.13 meV per atom in nine of ten, but about one magnetic run in fifty ended in another state."}, "notes": ["A learned potential took the relaxation's first steps, and DFT finished it. No distortion of lower symmetry was looked for, except any that an order of spins or orbitals brings, so the crystal may be unstable against one.", "The hull is built from a list of measured and predicted phases of these elements, in the same method. Most of those were relaxed by a learned potential and then loosely by DFT, which in a few left the potential's cell as it was.", "In our tests the cohesive energies of 22 transition metals missed by 0.4 eV per atom on average, and a compound carries its elements' errors in proportion.", "The states at the Fermi level are averaged over about 0.1 eV.", "A label such as Sc1 counts that element's sites, in the structure's order.", "The formation energy is relative to double hcp La, hcp Sc (ferromagnetic in r²SCAN, unlike the real metal; the moments lower that metal by about 40 meV per Sc atom) and ferromagnetic fcc Co (lower in r²SCAN than its usual form).", "Our list of phases has no other structure of this formula, so none was compared.", "r²SCAN puts the magnetic metals Cr, Fe and Co too low in energy beside many of their compounds, so one that has been made can seem unstable, most of all where that element is among its competing phases. In our tests, the formation energies of CoSb, Co₂P, Zr₂Co, HfCo₂, FeGe, FeSi and Cr₃Si lay about 0.1 to 0.2 eV per atom above measured ones, but those of Pt's alloys with Cr or Fe (CrPt₃, FePt, FePt₃ and Fe₃Pt) lay about as far below.", "r²SCAN can give a metal moments that are too large, or that the real one lacks, and can choose the wrong order."], "caution": "Some of these results are doubtful; see the notes after them.", "structure": {"cell": {"a": 12.366, "b": 3.428, "c": 9.092, "beta": 92.16}, "sites": [["La", "4i", 0.0689, 0, 0.2663], ["Sc", "4i", 0.3387, 0, 0.4068], ["Sc", "4i", 0.352, 0, 0.0553], ["Co", "4i", 0.2499, 0, 0.7777]], "relaxed_in": "r²SCAN", "before_relaxation": {"source": "a calculated one from the Alexandria database", "space_group": "Cmcm", "cell": {"a": 3.515, "b": 11.877, "c": 8.938}, "sites": [["La", "4c", 0, 0.0732, 0.25], ["Sc", "8f", 0, 0.3501, 0.073], ["Co", "4c", 0, 0.755, 0.25]]}}, "values": {"formation_energy_eV_per_atom": -0.042, "energy_above_hull_meV_per_atom": 106, "cohesive_energy_eV_per_atom": 4.22, "band_gap_eV": 0.0, "states_at_fermi_level_per_eV_per_atom": 0.93, "unenhanced_sommerfeld_coefficient_mJ_per_K2_per_mol_of_atoms": 2.19, "density_g_per_cm3": 4.96, "volume_Å3_per_atom": 24.07, "magnetic_order": "antiferromagnetic", "kind_of_order_is_decided_in_this_method": false, "net_moment_μB_per_formula_unit": 0.0, "dimensions_of_bonding": 3, "is_polar": false, "nearest_neighbours_Å": {"Sc–Co": 2.61, "La–Co": 2.86}, "neighbours": {"La": "2 Co at 2.86 Å (74° apart), 2 La at 3.43 Å and 9 Sc at 3.53 to 3.66 Å", "Sc1": "2 Co at 2.61 Å (82° apart), 5 Sc (1 at 3.21, 2 at 3.30 and 2 at 3.43 Å) and 5 La (1 at 3.53, 2 at 3.58 and 2 at 3.60 Å) [1 more Co at 3.59 Å]", "Sc2": "3 Co (2 at 2.64 and 1 at 2.78 Å), 5 Sc (2 at 3.18, 1 at 3.21 and 2 at 3.43 Å) and 4 La (2 at 3.56 and 2 at 3.66 Å)", "Co": "5 Sc (2 at 2.61, 2 at 2.64 and 1 at 2.78 Å) and 2 La at 2.86 Å"}, "shortest_distances_of_other_pairs_Å": {"Co–Co": 3.43}, "lowest_mixture_of_other_formulas": [{"formula": "ScCo", "space_group": "Pm-3m", "share_of_atoms": 0.5, "formation_energy_eV_per_atom": -0.295, "structure_is_from": "the Materials Project"}, {"formula": "La", "share_of_atoms": 0.25}, {"formula": "Sc", "share_of_atoms": 0.25}], "energy_above_that_mixture_meV_per_atom": 106}, "notes_on_the_results": {"notes": ["The crystal's relaxation began in space group Cmcm with 8 atoms in the primitive cell, and didn't keep that symmetry.", "The magnetic order is undecided, since the lowest states are too close to rank with confidence."]}, "run_times": {"relaxation_and_ground_state": ["The learned potential PET-OMat, first guess at the structure, which DFT may not use (8 atoms): 11 s on 4 vCPUs (Intel Xeon).", "r²SCAN single point, 6 runs (8 atoms): from 24 s (288 k-points, light settings) to 2.1 min (288 k-points, spin-polarised, light settings) on 4 vCPUs (Intel Xeon), summing to 6.8 min.", "r²SCAN single point, 19 runs (spin-polarised): from 14 s (16 atoms, 160 k-points, light settings) to 3.4 min (32 atoms, 72 k-points, light settings) on 16 vCPUs, summing to 23 min.", "r²SCAN relaxation, 8 runs: from 6 s (8 atoms, 180 k-points, 6 steps) to 7.2 min (16 atoms, 320 k-points, spin-polarised, 10 steps) on 16 vCPUs, summing to 17 min.", "r²SCAN single point, 2 runs (16 atoms, spin-polarised, light settings): 69 s (144 k-points) and 5.0 min (162 k-points) on 16 vCPUs (Intel Xeon).", "r²SCAN single point with band energies (16 atoms, 320 k-points, bands at 177 k-points, spin-polarised): 3.0 min on 16 vCPUs (Intel Xeon).", "Together these used 13 vCPU-hours."]}}